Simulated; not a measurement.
{"formula": "Sr3Ta2O8", "space_group": "C2/c", "property": "electronic permittivity and Born charges", "method": {"name": "HSE06 perturbation theory, with the ions held, on the structure from r²SCAN", "program": "dft", "known_error": "In our tests of HSE06 on 19 crystals without moments, the electronic permittivity was typically 2% from the measured one, and at worst 35% too low."}, "notes": ["The indices and the reflectance, at normal incidence, hold well below the gap and above the vibrations, and the polarisability is by Clausius and Mossotti's relation. A single permittivity is a mean over directions, and the single index and the reflectance follow from the mean electronic permittivity. The principal indices are listed lowest first, and the birefringence is their spread.", "Tensors have x along a and y in the plane of a and b, and a Born tensor is that of the atom at its site's listed position, with a row for each direction of the field. An element's sites are numbered in the structure's order.", "The structure's stability wasn't tested in HSE06.", "The values leave out spin–orbit coupling.", "The remaining notes are on the crystal's structure and ground state.", "In a wide-gap oxide of Ti, V, Nb, Ta, Mo or W, the gap in r²SCAN is typically 0 to 15% below the measured edge of absorption, by our tests."], "structure": {"cell": {"a": 9.884, "b": 9.082, "c": 9.61, "beta": 112.72}, "sites": [["Sr", "4e", 0, 0.2393, 0.25], ["Sr", "8f", 0.1845, 0.0534, 0.0027], ["Ta", "8f", 0.0668, 0.357, 0.6228], ["O", "8f", 0.0467, 0.4499, 0.4134], ["O", "8f", 0.0552, 0.1774, 0.5208], ["O", "8f", 0.1199, 0.2914, 0.8459], ["O", "8f", 0.2311, 0.0886, 0.297]], "relaxed_in": "r²SCAN", "starting_structure": "a calculated one from the Alexandria database"}, "values": {"electronic_permittivity": 3.34, "refractive_index": 1.83, "principal_refractive_indices": [1.812, 1.815, 1.853], "birefringence": 0.041, "reflectance_below_the_gap": 0.086, "electronic_polarisability_Å3_per_formula_unit": 20.8, "electronic_permittivity_tensor": [[3.35, 0, -0.07], [0, 3.3, 0], [-0.07, 0, 3.36]], "born_charges_e": [{"site": "Sr1", "mean": 2.55, "tensor": [[2.43, 0, -0.19], [0, 2.34, 0], [0, 0, 2.89]]}, {"site": "Sr2", "mean": 2.53, "tensor": [[2.59, -0.07, 0.2], [-0.12, 2.71, 0.06], [0.16, -0.03, 2.29]]}, {"site": "Ta", "mean": 4.92, "tensor": [[4.94, 0.45, -0.55], [0.05, 4.67, -0.4], [-0.69, -0.59, 5.15]]}, {"site": "O1", "mean": -2.16, "tensor": [[-1.52, 0.25, 0.34], [0.39, -2.54, 0.68], [0.33, 0.68, -2.43]]}, {"site": "O2", "mean": -2.2, "tensor": [[-1.56, 0.36, 0.29], [0.23, -3.14, -0.86], [0.25, -0.77, -1.9]]}, {"site": "O3", "mean": -2.25, "tensor": [[-2.51, 0.22, 0.35], [0.19, -1.55, 0.37], [0.39, 0.34, -2.7]]}, {"site": "O4", "mean": -2.11, "tensor": [[-3.15, -0.4, -0.54], [-0.14, -1.33, 0.08], [-0.44, 0.07, -1.84]]}]}, "ground_state": {"method": "r²SCAN", "program": "dft", "energy_above_hull_meV_per_atom": 68, "magnetic_order": "none"}, "run_times": {"this_property": ["HSE06 single point (26 atoms, 9 k-points): 19 s on 16 vCPUs (AMD EPYC).", "HSE06 DFPT permittivity and Born charges with their ground state (26 atoms, 9 k-points): 7.8 min on 16 vCPUs (AMD EPYC).", "Together these used 2.2 vCPU-hours."]}}